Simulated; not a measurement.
{"formula": "NaCaBr3", "space_group": "R-3", "property": "electric field gradients and quadrupole couplings", "method": {"name": "r²SCAN+rVV10", "program": "dft", "known_error": "In our tests on 74 crystals, 83 quadrupole couplings of various elements lay typically 10% from the measured ones, and within 25% four times in five, though small ones can be far off."}, "notes": ["The gradients are for atoms at rest. Vzz is the tensor's principal value of largest size. A coupling is the size of eQVzz/h, for the isotope's tabulated quadrupole moment Q (Stone, IAEA, INDC(NDS)-0833, 2021).", "The remaining notes are on the crystal's structure and ground state.", "The gap of a halide in r²SCAN+rVV10 is typically 25 to 35% too narrow, by our tests."], "values": {"sites": {"Na": {"Vzz_1e21_V_per_m2": 0.134, "asymmetry": 0.0, "isotope": "23Na", "quadrupole_coupling_size_MHz": 0.336, "highest_NQR_line_MHz": 0.168}, "Ca": {"Vzz_1e21_V_per_m2": 0.182, "asymmetry": 0.0, "isotope": "43Ca", "quadrupole_coupling_size_MHz": 0.179, "highest_NQR_line_MHz": 0.038}, "Br": {"Vzz_1e21_V_per_m2": -6.6, "asymmetry": 0.21, "Vzz_axis": "at 85° to its shortest bond (to Ca)", "isotope": "79Br", "quadrupole_coupling_size_MHz": 49.3, "highest_NQR_line_MHz": 24.8}}}, "structure": {"cell": {"a": 7.301, "c": 19.821}, "sites": [["Na", "6c", 0, 0, 0.1486], ["Ca", "6c", 0, 0, 0.3434], ["Br", "18f", 0.0105, 0.314, 0.2505]], "relaxed_in": "r²SCAN+rVV10", "starting_structure": "a calculated one, made by putting other elements into a structure from the Materials Project or the Crystallography Open Database and relaxing it with the learned potential PET-OMat"}, "ground_state": {"method": "r²SCAN+rVV10", "program": "dft", "energy_above_hull_meV_per_atom": 6, "magnetic_order": "none"}, "notes_on_the_results": {"notes": ["By Löwdin's projections, Br's p orbital along the axis of Vzz holds 1.90 electrons, and the two across it 1.84 each on average. These counts move charge from anions to cations, so they compare only between sites with like neighbours, and to about 0.03 electron. In our tests an imbalance of under 0.2 electron followed the gradient poorly."]}, "run_times": {"this_property": ["r²SCAN+rVV10 single point with electric field gradients (10 atoms, 5×5×5 k-mesh): 23 s on 4 vCPUs (Intel Xeon).", "r²SCAN+rVV10 single point (10 atoms, 5×5×5 k-mesh): 27 s on 4 vCPUs (Intel Xeon).", "Together these used 3.3 vCPU-minutes."]}}